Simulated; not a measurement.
{"subject": "Segregation of H to the coincidence interface of Rh(111) with β-Si3N4(0001)", "series": ["Guests at the coincidence interface of Rh(111) with β-Si3N4(0001), in which the guest changes", "H at the interfaces of Rh (fcc), in which the other material or the faces that meet changes"], "method": "Plane-wave PAW r²SCAN, at a cutoff of 510 eV, with no spin–orbit coupling, zero-point energy or entropy. The periodic cell has 293 sites and one guest for every 1.56 nm² of the interface, 13.4 Å from its images. Its size is fixed, and its second interface, whose atoms are held, is 10.7 Å away across the Rh. The learned potential PET-MAD proposed forms at the interface from 84 starts. r²SCAN relaxed 7 of those forms, mostly the likeliest to be lowest. The perfect crystal, in a cell of 108 sites, was searched likewise. The starts had the guest both on sites and in holes, and an atom that it replaces goes to the perfect crystal. A guest beside a vacancy wasn't tried, and a large one may lie lower there. Nor was it tried on the sites of the Si3N4 or inside that, where it may lie lower. Relaxations ran to 0.015 eV/Å, looser than the program's default, on 2 k-points with a Gaussian smearing of 0.25 eV. Each energy is a single point on 19 k-points, at a smearing of 0.15 eV, with a search for lower electronic states, extrapolated to no smearing. In those the program solves a few k-points and interpolates to the rest, which isn't its default, and the search's trials take a coarser mesh. The other cells' meshes are about as dense. The other methods are such single points on r²SCAN's lowest structures, scaled to their own volume of Rh: PBEsol (480 eV, lengths × 0.9943) and RPBE (480 eV, lengths × 1.0142). Neighbours are an element's atoms up to 1.25 times as far as its nearest. A segregation energy is a form's energy less that of the guest's lowest form in the perfect crystal, so a negative one means that the interface binds it. Whether the guest would dissolve or precipitate isn't tested.", "known_errors": "In our tests on 6 cases at interfaces, twice the area moved the lowest segregation energy by 0.04 eV on average (8% of the mean size, and at most 0.11 eV), and the change in the work of separation by 0.07 eV on average (8% of the mean size, and at most 0.18 eV). Harder searches on other potentials found a form over 0.05 eV lower, in the bulk or at the interface, in none of 20 random cases, and on the faces in 4 of 20. None of those tests had a compound wire or SiO2. ", "lab_check": "Too few measurements could be compared to pass or fail our segregation energies at interfaces. Against the only one, a loosely measured enthalpy at Al's interface with Al₂O₃, r²SCAN bound the guest too weakly, by 57% of the measured size.", "clean_interface": {"method": "r²SCAN", "surface_cells_of_wire_and_partner": [25, 3], "angle_between_their_shortest_lattice_vectors_deg": 30.0, "wire_strain_percent": 0, "partner_principal_strains_percent": [2.0, 2.0], "wire_thickness_A": 10.7, "partner_thickness_A": 12.0, "wire_atoms_in_a_full_layer": 25, "wire_atoms_added_at_the_interface": 0, "wires_outer_layers": [{"atoms": 25, "spacing_from_the_partners_first_layer_A": 1.95}], "pairs_across_the_interface": {"Rh-N": {"shortest_A": 2.08, "within_2.56_A": {"pairs_per_nm2": 11.5, "mean_A": 2.2}}, "Rh-Si": {"shortest_A": 2.26, "within_3.04_A": {"pairs_per_nm2": 19.2, "mean_A": 2.67}}}, "work_of_separation_J_m2": 2.5, "work_of_parting_one_layer_within_the_wire_J_m2": 3.88, "found_by": "learned potentials' searches over translations and the number of the wire's atoms, with the lowest forms relaxed in r²SCAN. The orientation and termination were chosen, and the interface was kept sharp."}, "in_the_perfect_crystal": [{"form": "interstitial", "r²SCAN": {"nearest_site_of_the_clean_cell_A": 1.9, "guest_to_neighbours_A": {"Rh": [1.94, 1.94, 1.94, 1.94, 1.94, 1.94]}, "guest_Voronoi_volume_A3": 7.3, "largest_move_of_the_host_A": 0.04, "guest_Bader_charge_e": -0.1}}, {"form": "interstitial", "r²SCAN": {"nearest_site_of_the_clean_cell_A": 1.64, "guest_to_neighbours_A": {"Rh": [1.74, 1.74, 1.74, 1.74]}, "guest_Voronoi_volume_A3": 8.3, "largest_move_of_the_host_A": 0.1, "guest_Bader_charge_e": -0.18, "above_the_lowest_eV": 0.24}}], "at_the_interface": [{"form": "interstitial, 0.8 Å from the plane, towards the Si3N4", "such_places_per_nm2": 1.92, "r²SCAN": {"nearest_site_of_the_clean_cell_A": 1.11, "guest_to_neighbours_A": {"N": [1.03]}, "guest_Voronoi_volume_A3": 9.1, "largest_move_of_the_host_A": 0.13, "guest_Bader_charge_e": 0.36, "segregation_energy_eV": -0.74}}, {"form": "interstitial, on the plane", "such_places_per_nm2": 0.64, "r²SCAN": {"nearest_site_of_the_clean_cell_A": 1.74, "guest_to_neighbours_A": {"Rh": [1.79, 1.79, 1.79], "N": [2.43, 2.72, 2.72, 2.72]}, "guest_Voronoi_volume_A3": 10.6, "largest_move_of_the_host_A": 0.06, "guest_Bader_charge_e": -0.14, "segregation_energy_eV": -0.59}}, {"form": "interstitial, 0.2 Å from the plane", "such_places_per_nm2": 0.64, "r²SCAN": {"nearest_site_of_the_clean_cell_A": 1.76, "guest_to_neighbours_A": {"Rh": [1.8, 1.8, 1.8]}, "guest_Voronoi_volume_A3": 10.3, "largest_move_of_the_host_A": 0.05, "guest_Bader_charge_e": -0.13, "segregation_energy_eV": -0.53}}, {"form": "interstitial, 0.2 Å from the plane", "such_places_per_nm2": 1.92, "r²SCAN": {"nearest_site_of_the_clean_cell_A": 1.67, "guest_to_neighbours_A": {"Rh": [1.74, 1.75, 1.84], "N": [2.37, 2.64, 2.88, 2.96], "Si": [2.38, 2.78]}, "guest_Voronoi_volume_A3": 9.5, "largest_move_of_the_host_A": 0.09, "guest_Bader_charge_e": -0.11, "segregation_energy_eV": -0.34}}, {"form": "interstitial, on the plane", "such_places_per_nm2": 1.92, "r²SCAN": {"nearest_site_of_the_clean_cell_A": 1.66, "guest_to_neighbours_A": {"Rh": [1.69, 1.73, 2.08]}, "guest_Voronoi_volume_A3": 11.8, "largest_move_of_the_host_A": 0.09, "guest_Bader_charge_e": -0.11, "segregation_energy_eV": -0.32}}, {"form": "interstitial, 2.0 Å from the plane", "such_places_per_nm2": 0.64, "r²SCAN": {"nearest_site_of_the_clean_cell_A": 1.9, "guest_to_neighbours_A": {"Rh": [1.94, 1.95, 1.96, 1.97, 1.98, 1.98]}, "guest_Voronoi_volume_A3": 7.6, "largest_move_of_the_host_A": 0.06, "guest_Bader_charge_e": -0.13, "segregation_energy_eV": -0.17}}], "lowest_form": {"segregation_energy_eV": {"r²SCAN": -0.74, "PBEsol": -0.61, "RPBE": -0.76}, "agreement": "The methods agree on the sign. In r²SCAN, PBEsol and RPBE the interface binds the guest. They span 0.15 eV, or 20% of the largest."}, "cohesion": {"method": "The cell is parted between its two materials by 13 Å of vacuum, with a dipole correction, and relaxed. The change in the work of separation is the guest's energy on the faces less that in its lowest form at the interface (Rice and Wang's measure), so a positive one strengthens it and a negative one embrittles it. This is ideal brittle parting, with no plasticity, and it matters only as far as the guest gathers there. r²SCAN relaxed 3 of the potential's forms on the faces. The two materials stay joined at the cell's second interface.", "lab_check": "This sort missed its lab check, of the sign of a guest's effect on adhesion. With the guest in the lowest form that counted on either face, r²SCAN (in some cases r²SCAN+rVV10) had the right sign in 12 of 13 cases where it lowers a measured adhesion, and in 6 of 11 where it raises one (3 of 11 before we found values on oxides' faces unsound, and stopped counting them). With the guest kept on the wire's face those were 9 of 13 and 9 of 11. Most of the measurements are loose, and a bare face can be far more reactive than a real one.", "doubts": ["Some of these results are doubtful; see the notes after them."], "with_the_guest_on_the_face_of_the_wire": {"form": "added, 1.0 Å beyond the outermost plane of the face of Rh", "r²SCAN": {"guest_to_neighbours_A": {"Rh": [1.84, 1.85, 1.85]}, "largest_move_of_the_host_A": 0.04, "guest_Bader_charge_e": -0.2, "change_in_work_function_eV": 0.02, "segregation_energy_eV": -0.86}, "change_in_work_of_separation_eV_per_guest": {"r²SCAN": -0.12, "PBEsol": -0.19, "RPBE": 0.01}, "at_this_coverage": {"r²SCAN": {"J_m2": -0.01, "percent_of_the_clean_work": -0.5}}, "agreement": "In r²SCAN and PBEsol it lowers the work of this parting, which isn't the easiest. In RPBE the value is within 0.05 eV of zero. They span 0.20 eV, or 105% of the largest."}, "with_the_guest_on_the_face_of_the_other_material": {"form": "added, 0.6 Å beyond the outermost plane of the face of Si3N4", "r²SCAN": {"guest_to_neighbours_A": {"N": [1.01]}, "largest_move_of_the_host_A": 0.41, "guest_Bader_charge_e": 0.4, "change_in_work_function_eV": -0.13, "segregation_energy_eV": -1.34}, "change_in_work_of_separation_eV_per_guest": {"r²SCAN": -0.6, "PBEsol": -0.46, "RPBE": -0.47}, "at_this_coverage": {"r²SCAN": {"J_m2": -0.06, "percent_of_the_clean_work": -2.5}}, "agreement": "The methods agree on the sign. In r²SCAN, PBEsol and RPBE it lowers the work of separation of the interface. They span 0.14 eV, or 23% of the largest."}, "notes_on_the_results": {"doubts": ["In r²SCAN, on the faces, the cell without the guest is magnetic, which may be an artefact.", "So its faces are metastable, and the value of a guest that disturbs them is unsure by up to about 0.7 eV.", "The bare Si3N4 is rough and soft. "]}}, "structure": {"about": "The lowest form at the interface, relaxed in r²SCAN, in Å, from the guest outwards. The interface is normal to z.", "cell": [[13.437, 0.0, 0.0], [-6.718, 11.637, 0.0], [0.0, 0.0, 22.73]], "atoms": "H 0.00 0.00 0.00; N -0.72 -0.66 0.30; Si -1.42 0.25 1.62; Rh 0.62 1.04 -1.90; Si -0.09 -2.33 0.17; Rh -0.86 -1.24 -1.80; Si 2.39 -0.30 0.15; N 1.80 0.50 1.57; N -0.71 1.84 1.47; N 1.66 -1.95 0.22; Si 1.04 2.09 1.52; Rh 1.86 -1.38 -1.87; Rh -2.08 1.10 -1.85; N -0.94 -0.62 3.05; N 1.56 3.06 0.23; N -3.14 0.34 1.60; N -0.73 -3.10 1.59; Si -0.23 -2.22 3.02; Si 2.25 -0.41 3.01; Rh 3.30 1.01 -1.78; N 1.52 -2.02 2.98; Rh -0.67 3.40 -1.84; Si -1.79 3.24 1.52; Rh -3.47 -1.21 -1.72; Rh 0.52 -3.70 -1.66; Si -4.09 0.30 0.16; Rh 0.61 -0.50 -4.03; N 4.07 -0.59 0.15; Rh 1.97 3.26 -1.81; N -2.90 3.20 0.23; Si 2.66 -3.44 0.15; N 1.53 2.89 3.01; Rh -0.72 1.85 -4.04; Rh -2.15 -3.59 -1.66; Rh -2.11 -0.47 -3.98; Si -1.43 0.24 4.47; N 1.76 0.43 4.46; Rh 2.00 1.81 -4.02; N -0.72 1.84 4.44; Rh -0.72 -2.82 -3.90; Si 1.03 2.04 4.44; N -0.79 4.67 1.59; N 1.54 -4.79 0.12; N 3.99 -0.61 3.01; Si -1.77 -4.52 1.51; Rh -3.27 3.46 -1.80; Rh 4.65 -1.28 -1.70; Si 2.57 4.42 0.20; Si -4.16 0.41 3.03; N -2.74 3.26 3.01; Rh 3.31 -0.52 -3.99; N 3.56 -3.45 1.62; N -5.14 -1.07 0.14; Si 2.55 -3.45 3.03; Si 5.01 -0.63 1.57; Rh -4.80 1.23 -1.87; Rh 3.38 -3.58 -1.98; N -2.81 -4.53 0.11; Rh 1.97 -2.84 -4.07; N -0.73 -3.07 4.46; N -5.19 1.70 0.22; N -3.18 0.41 4.47; Si -0.36 5.54 0.16; Rh -3.40 1.89 -4.02; Si -4.59 3.40 0.20; Si -1.75 3.26 4.44; Rh 0.66 4.16 -4.01; Si 2.57 4.30 3.02; N 3.59 4.35 1.61; N 1.53 -4.88 2.98; Rh -3.38 -2.79 -4.03; N 1.40 5.79 0.22; Rh 4.70 3.31 -1.65; Si 1.02 -5.70 1.51; N -0.95 -0.62 5.90; N -2.73 -4.48 2.99; Rh 0.80 5.69 -1.87; N -5.18 -1.01 3.01; Rh -2.02 4.22 -3.97; Rh -4.78 -0.46 -3.99; Rh -0.73 0.29 -6.21; N -5.18 1.85 3.00; N 6.01 0.78 1.63; Si -0.24 5.53 3.02; Si -0.22 -2.23 5.90; Rh -1.99 5.76 -1.71; Si 2.23 -0.43 5.91; Rh 5.97 1.02 -1.98; Si -4.48 3.46 3.02; Rh 4.65 1.86 -4.04; N 1.53 -2.03 5.92; Rh 1.98 0.28 -6.19; N -0.73 4.69 4.46; Rh 0.61 -2.02 -6.18; N 6.02 -2.05 1.53; Si -1.75 -4.50 4.43; Rh 0.64 -5.15 -4.01; Si 5.28 -3.63 1.55; Rh 3.34 4.17 -3.90; N 1.52 5.71 2.99; N 3.54 -3.47 4.47; Si 4.97 -0.62 4.45; N 1.54 2.87 5.88; Rh 0.64 2.61 -6.21; Rh 4.70 -2.78 -4.04; Rh -2.05 -5.12 -4.00; Rh -2.05 -2.02 -6.19; N -5.04 4.32 1.61; Rh -2.05 2.64 -6.21; Rh -3.41 0.30 -6.18; N 3.55 4.29 4.46; N 3.98 -0.60 5.89; Si -6.97 1.57 0.15; Rh 6.04 -3.58 -1.71; Si -4.16 0.43 5.92; Rh 6.01 -0.52 -4.03; N 5.68 -4.51 0.12; Rh -6.12 3.55 -1.65; N -2.73 3.29 5.88; Si 1.03 -5.72 4.43; Si 2.57 -3.45 5.92; Rh 3.32 -2.03 -6.21; Rh 3.32 -5.16 -4.03; Rh -4.75 4.19 -3.89; Si -1.43 0.24 7.33; Rh 3.31 2.63 -6.20; N 5.99 0.82 4.47; Rh -0.70 -4.34 -6.16; N 1.74 0.42 7.36; Rh -6.11 1.88 -4.07; N -0.72 1.85 7.35; Rh 7.33 -1.23 -1.69; Rh -4.68 5.79 -1.65; Si 1.03 2.03 7.32; Si 2.56 4.31 5.90; N 6.00 -2.04 4.45; Si -6.93 1.66 3.03; Rh 4.67 0.30 -6.20; N 1.54 -4.88 5.88; Si 5.29 -3.65 4.45; Rh 1.97 -4.38 -6.21; N -2.73 -4.47 5.88; N -5.18 -1.00 5.89; N 5.77 -4.50 3.00; N -4.96 4.31 4.46; Rh -0.71 4.96 -6.18; N -0.72 -3.07 7.33; N -3.18 0.43 7.36; Rh -4.74 -2.04 -6.20; N -5.20 1.85 5.93; Si -0.22 5.53 5.91; Si 7.75 -1.88 1.56; Rh 1.97 4.92 -6.18; Si -4.48 3.46 5.90; Si -1.75 3.27 7.32; Rh -4.72 2.64 -6.18; N -7.59 3.21 0.12; Rh -3.38 -4.35 -6.21; N 1.52 5.73 5.92; Rh 0.64 1.07 -8.37; Rh -0.70 -1.23 -8.47; Rh -3.39 4.94 -6.18; Rh -2.07 1.06 -8.37; Rh 1.96 -1.24 -8.37; Rh -6.08 0.29 -6.20; N -0.71 4.69 7.36; Si -1.75 -4.49 7.31; Rh 7.31 -2.79 -4.03; N -0.92 -0.63 8.73; N -7.66 3.26 2.99; Rh 6.04 -5.12 -3.99; Si 4.96 -0.62 7.33; N 3.55 -3.47 7.37; Rh 4.65 -4.36 -6.20; Rh 6.00 -2.03 -6.28; Rh 3.33 1.07 -8.36; Rh -0.72 3.41 -8.37; Si -0.20 -2.24 8.80; Rh 0.61 -3.55 -8.34; Rh -3.40 -1.27 -8.36; Si 2.20 -0.44 8.83; Si 7.75 -1.85 4.45; N 3.54 4.30 7.33; Si -8.11 4.13 1.51; N 1.54 -2.06 8.91; N 8.46 -3.45 1.62; Si -6.95 1.65 5.93; N 1.54 2.91 8.73; Rh 1.95 3.40 -8.48; Si 1.04 -5.73 7.31; Rh -2.07 -3.57 -8.40; N 5.77 -4.50 5.89; Rh -7.44 4.17 -4.00; N -7.43 5.73 1.42; N 5.98 0.81 7.37; Rh 8.66 -3.52 -1.98; Rh -7.43 5.72 -1.87; N 3.92 -0.65 8.73; Rh -4.72 1.08 -8.36; Rh 3.30 -3.59 -8.37; Rh 4.66 -1.22 -8.42; N 6.00 -2.03 7.35; N -2.76 3.26 8.73; Rh -3.39 3.38 -8.47; Si 5.30 -3.65 7.33; Si -4.15 0.47 8.83; N -4.96 4.31 7.33; Si 2.59 -3.47 8.85; Si 8.90 -4.24 0.15; Rh -6.08 4.93 -6.15; Rh -7.44 2.64 -6.22; N 1.54 -4.84 8.73; Si 2.57 4.33 8.80; Si -8.14 4.11 4.43; Rh 0.63 5.70 -8.36; Rh 4.65 3.38 -8.40; N 8.48 -3.45 4.47; N -7.67 3.25 5.88; N -2.77 -4.50 8.73; N -5.20 -0.92 8.73; Si -1.38 0.21 10.17; N -0.71 1.85 10.12; Rh -2.07 5.73 -8.36; Rh 6.01 1.09 -8.37; N -7.43 5.72 4.42; N 1.64 0.43 10.25; Si 8.96 -4.32 3.03; Si -0.19 5.51 8.83; Si 1.04 2.09 10.17; Si -4.51 3.44 8.80; N -5.22 1.84 8.91; Rh 7.34 -4.36 -6.20; N -0.78 -3.11 10.12; Rh 3.30 5.69 -8.34; Rh -0.71 1.85 -10.48; N 1.54 5.75 8.91; N -3.12 0.51 10.25; Rh -2.06 -0.58 -10.55; Rh 0.64 -0.46 -10.76; Si -1.80 3.24 10.17; Si 7.75 -1.83 7.33; Rh -6.04 3.40 -8.34; Rh 8.73 -5.12 -4.07; Rh 2.06 1.90 -10.55; Rh 5.97 -3.61 -8.41; Rh -0.69 -2.80 -10.63; Rh 1.92 -2.77 -10.50; Rh 3.34 -0.44 -10.68; Rh -4.72 5.72 -8.40; Si -1.77 -4.47 10.14; N -0.67 4.60 10.25; Rh 7.38 -1.27 -8.42; Si 4.82 -0.64 10.21; Si -6.97 1.64 8.85; Rh -3.39 1.82 -10.76; N 5.85 -4.52 8.73; N 3.64 -3.69 10.25; Rh 0.60 4.17 -10.76; N 3.61 4.27 10.12; Rh -2.14 4.22 -10.55; Si 8.95 -4.30 5.92; Rh -9.97 5.66 -1.65; Rh 0.62 -5.11 -10.45; Si 1.06 -5.72 10.14; Rh -4.72 -0.53 -10.68; Si -8.15 4.11 7.31; Rh -3.46 -2.91 -10.80; N 8.48 -3.43 7.37; Rh 4.52 -2.75 -10.51; N -4.81 -3.25 10.25; Si -5.64 -1.71 10.21; N 5.75 0.85 10.25; Rh -8.79 4.95 -6.15; Rh -2.08 -5.16 -10.45; Rh 3.30 4.19 -10.63; N -7.43 5.72 7.33; N 6.00 -2.03 10.12; Rh 4.77 1.84 -10.80; N -7.63 3.24 8.73; N -4.97 4.38 10.12; Si 5.39 -3.75 10.21; Rh 6.12 -0.39 -10.51; Rh -6.02 1.88 -10.50; Rh 3.26 -5.03 -10.80; Rh -4.75 4.15 -10.63; Rh -7.43 5.72 -8.29; Rh 8.70 -3.60 -8.37; Rh 7.37 -2.96 -10.51; Rh 5.95 -5.13 -10.68; Si 8.95 -4.27 8.85; Rh -7.40 4.16 -10.45; Si -8.15 4.09 10.14; N -7.43 5.73 10.03; Rh 8.68 -5.21 -10.50"}, "run_times": ["relaxations with the learned potential PET-MAD, which propose the guest's sites, 4 runs (108 to 293 atoms): 84 to 1,765 s each on 16 vCPUs (AMD EPYC, Intel Xeon).", "r²SCAN relaxation, 4 runs (108 to 109 atoms): 135 to 240 s each on 8 vCPUs (AMD EPYC).", "r²SCAN single point, with a search for lower electronic states, in the DFT code, 12 runs (108 to 294 atoms): 35 to 378 s each on one H200.", "r²SCAN single point, with a search for lower electronic states, in the DFT code, 2 runs (109 to 294 atoms): 37 to 434 s each on one H100.", "PBEsol stresses of the perfect crystal, for its lattice, in the DFT code (1 atoms): 6 s on 16 vCPUs (AMD EPYC).", "PBEsol single point, with a search for lower electronic states, in the DFT code, 2 runs (108 to 109 atoms): 25 to 26 s each on one H100.", "RPBE stresses of the perfect crystal, for its lattice, in the DFT code (1 atoms): 5 s on 16 vCPUs (AMD EPYC).", "RPBE single point, with a search for lower electronic states, in the DFT code, 6 runs (108 to 294 atoms): 22 to 97 s each on one H200.", "r²SCAN relaxation, 12 runs (293 to 294 atoms): 298 to 1,636 s each on 16 vCPUs (AMD EPYC, Intel Xeon).", "r²SCAN relaxation, 2 runs (293 atoms): 15 to 24 s each on one H200.", "PBEsol single point, with a search for lower electronic states, in the DFT code, 4 runs (293 to 294 atoms): 42 to 79 s each on one H200.", "r²SCAN relaxation (294 atoms): 2,993 s on 32 vCPUs (Intel Xeon).", "PBEsol single point, with a search for lower electronic states, in the DFT code (294 atoms): 1,857 s on 32 vCPUs (Intel Xeon).", "RPBE single point, with a search for lower electronic states, in the DFT code (294 atoms): 3,264 s on 32 vCPUs (Intel Xeon)."]}